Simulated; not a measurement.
{"formula": "Ti2RuCu", "space_group": "P4/mmm", "property": "plasma frequency and Fermi velocity", "method": {"name": "r²SCAN", "program": "The DFT code and BoltzTraP2 26.3.1", "known_error": "In our tests on 28 metals, its plasma frequencies missed the measured ones by 13% in the median and were mostly too high, most of all in the magnets Fe and FeSn, at 1.7 and 2.6 times the measured."}, "notes": ["BoltzTraP2 interpolated the bands from 792 irreducible k-points. The sums over the Fermi surface are at 300 K, without spin–orbit coupling. The plasma frequency is Drude's, unscreened. All electrons are taken to have one mean free path λ, which isn't calculated. Correlations that make electrons heavier are left out."], "structure": {"cell": {"a": 3.076, "c": 6.056}, "sites": [["Ti", "2g", 0, 0, 0.2492], ["Ru", "1c", 0.5, 0.5, 0], ["Cu", "1d", 0.5, 0.5, 0.5]], "relaxed_in": "r²SCAN", "starting_structure": "a calculated one from the Alexandria database"}, "values": {"plasma_frequency_eV": 4.2, "rms_fermi_velocity_1e5_m_per_s": 3.12, "resistivity_times_mean_free_path_1e-16_ohm_m2": 9.46, "lowest_plasma_frequency_eV": 4.06, "highest_plasma_frequency_eV": 4.46, "resistivity_times_mean_free_path_along_best_axis_1e-16_ohm_m2": 8.38, "resistivity_times_mean_free_path_along_worst_axis_1e-16_ohm_m2": 10.1}, "ground_state": {"method": "r²SCAN", "program": "dft", "energy_above_hull_meV_per_atom": 64, "magnetic_order": "none"}, "notes_on_the_results": {"notes": ["The plasma frequency is 4.06 eV in the ab plane and 4.46 along c, with a root mean square of 4.20. On their own k-mesh, these sums have 0.99 states per eV and atom at the Fermi level.", "The resistivity times λ is 10.1 × 10⁻¹⁶ Ω m² in the ab plane and 8.38 along c, with a harmonic mean of 9.46."]}, "run_times": {"this_property": ["r²SCAN single point with band energies, 5 runs (4 atoms, 810 k-points): from 11 s (bands at 320 k-points) to 24 s (bands at 792 k-points) on 4 vCPUs (Intel Xeon), summing to 84 s.", "BoltzTraP2, band interpolation and Boltzmann transport, 3 runs (4 atoms, 3 bands): from 5 s (126 irreducible k-points) to 8 s (792 irreducible k-points) on 4 vCPUs (AMD EPYC), summing to 18 s.", "Together these used 6.8 vCPU-minutes."]}}